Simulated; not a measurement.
{"formula": "LaScGe", "space_group": "I4/mmm", "property": "shifts of the vibrations at Γ with pressure", "method": {"name": "harmonic modes at Γ, from force constants by displacements in r²SCAN, in cells with 2% less and more volume, with the shape and atoms relaxed, in the same magnetic order", "program": "The DFT code, with our own scripts for the modes and their slopes", "known_error": "In our only test on a metal, Sb, the slope was nearly twice the measured one, while in 14 insulators without moments, half of 62 measured slopes, all under 10 cm⁻¹ per GPa, were met within 0.4."}, "notes": ["A Grüneisen parameter is −d ln ν/d ln V, and a slope is that times the frequency over the bulk modulus, both at zero pressure and 0 K.", "In our tests, two codes' Grüneisen parameters differed by up to 0.15 for lines above 170 cm⁻¹, and mostly by up to 0.4 for those from 90 to 150, and none under 90 was compared. For a line near 90 cm⁻¹ that pressure softens fast, they were −5.9 and −4.4.", "In our tests on 20 non-magnetic metals in r²SCAN, 1.5 times the k-points along each axis changed the highest line's Grüneisen parameter by 3% or less in 18, and by 10 and 14% in the other two.", "The k-points can move a metal's low modes far: in our tests a denser mesh raised one by half in one metal, and made a large imaginary one real in another.", "The remaining notes are on the crystal's structure and ground state.", "r²SCAN can give a metal moments that are too large, or that the real one lacks, and can choose the wrong order."], "caution": "Some of these results are doubtful; see the notes after them.", "values": {"highest_mode_slope_cm-1_per_GPa": 3.9, "highest_mode_gruneisen_parameter": 1.03, "least_gruneisen_parameter_of_modes_from_50_cm-1": 0.6, "modes": [{"frequency_cm-1": 82, "symmetry": "Eg", "allowed_in": "Raman", "gruneisen_parameter": 0.6, "slope_cm-1_per_GPa": 0.8, "kinetic_energy_and_motion": "La 72%, Ge 28%"}, {"frequency_cm-1": 111, "symmetry": "A1g", "allowed_in": "Raman", "gruneisen_parameter": 1.4, "slope_cm-1_per_GPa": 2.4, "kinetic_energy_and_motion": "La 100%"}, {"frequency_cm-1": 113, "symmetry": "Eu", "allowed_in": "infrared", "gruneisen_parameter": 1.4, "slope_cm-1_per_GPa": 2.5, "kinetic_energy_and_motion": "La 44%, Sc 35%, Ge 21%"}, {"frequency_cm-1": 126, "symmetry": "B2u", "allowed_in": "neither Raman nor infrared", "gruneisen_parameter": 0.9, "slope_cm-1_per_GPa": 1.7, "kinetic_energy_and_motion": "Sc 100%; stretches Sc–Ge"}, {"frequency_cm-1": 129, "symmetry": "A2u", "allowed_in": "infrared", "gruneisen_parameter": 1.8, "slope_cm-1_per_GPa": 3.5, "kinetic_energy_and_motion": "Ge 50%, La 43%"}, {"frequency_cm-1": 144, "symmetry": "Eg", "allowed_in": "Raman", "gruneisen_parameter": 1.9, "slope_cm-1_per_GPa": 4.2, "kinetic_energy_and_motion": "Ge 72%, La 28%"}, {"frequency_cm-1": 157, "symmetry": "A1g", "allowed_in": "Raman", "gruneisen_parameter": 1.7, "slope_cm-1_per_GPa": 4.1, "kinetic_energy_and_motion": "Ge 100%; stretches Sc–Ge"}, {"frequency_cm-1": 162, "symmetry": "Eu", "allowed_in": "infrared", "gruneisen_parameter": 1.2, "slope_cm-1_per_GPa": 3.1, "kinetic_energy_and_motion": "Ge 50%, Sc 48%; stretches Sc–Ge"}, {"frequency_cm-1": 198, "symmetry": "A2u", "allowed_in": "infrared", "gruneisen_parameter": 1.32, "slope_cm-1_per_GPa": 4.0, "kinetic_energy_and_motion": "Sc 76%, Ge 22%; stretches Sc–Ge"}, {"frequency_cm-1": 244, "symmetry": "Eu", "allowed_in": "infrared", "gruneisen_parameter": 1.03, "slope_cm-1_per_GPa": 3.9, "kinetic_energy_and_motion": "Sc 99%; stretches Sc–Ge"}], "bulk_modulus_GPa": 65, "percent_change_of_axes_for_1_percent_of_volume": {"a": 0.33, "c": 0.34}}, "structure": {"cell": {"a": 4.371, "c": 16.376}, "sites": [["La", "4e", 0, 0, 0.1771], ["Sc", "4c", 0, 0.5, 0], ["Ge", "4e", 0, 0, 0.382]], "relaxed_in": "r²SCAN", "starting_structure": "a calculated one from the Materials Project"}, "ground_state": {"method": "r²SCAN", "program": "dft", "energy_above_hull_meV_per_atom": 0, "magnetic_order": "ferromagnetic"}, "notes_on_the_results": {"notes": ["If it's really a metal, free electrons largely hide the infrared lines.", "A separate calculation of its harmonic spectrum, by frozen waves, found no imaginary mode at its own wavevectors."]}, "run_times": {"this_property": ["r²SCAN relaxation in a fixed cell, 5 runs (6 atoms, 576 k-points, spin-polarised): from 11 s (1 step) to 22 s (4 steps) on 16 vCPUs (AMD EPYC), summing to 79 s.", "r²SCAN finite-difference Γ-point phonons with their ground state, 3 runs (6 atoms, 576 k-points, spin-polarised): 2.6 to 3.1 min each on 16 vCPUs (AMD EPYC), summing to 8.6 min.", "Together these used 2.6 vCPU-hours."]}}